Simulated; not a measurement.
{"formula": "CsNpCuPo3", "space_group": "Cmcm", "property": "relaxed structure and formation energy", "method": {"name": "r²SCAN+rVV10", "program": "dft", "known_error": "On compounds of Pa to Cm in our tests, with or without rVV10, it missed over 50 measured formation enthalpies by 0.07 to 0.08 eV per atom and 147 volumes by 2.2% on average."}, "notes": ["DFT took every step of the relaxation. No distortion of lower symmetry was looked for, except any that an order of spins or orbitals brings, so the crystal may be unstable against one.", "The values with spin–orbit coupling rest on a further run, with no atom moved and the spins started along c. All the others leave it out. With Pa to Cm we haven't tested the coupling's effect on the formation energy against measurement, and it can differ much between functionals and between programs.", "The hull is built from a list of measured and predicted phases of these elements, in the same method. Most of those were relaxed by a learned potential and then loosely by DFT, which in a few left the potential's cell as it was.", "In our tests the cohesive energies of 22 transition metals missed by 0.4 eV per atom on average, and a compound carries its elements' errors in proportion.", "In our tests the cohesive energies of Th to Cm missed by up to 1 eV per atom.", "Without spin–orbit coupling, which lowers free atoms of Tl, Pb, Bi and Po, the cohesive energy is too high.", "The density takes Po's mass number as 209.", "The states at the Fermi level are averaged over about 0.1 eV.", "A label such as Po1 counts that element's sites, in the structure's order.", "Our list of phases has no other structure of this formula, so none was compared.", "Nearly all the compounds of Po from which the hull is built are copies of like elements' compounds, so a missing competing phase is likelier than usual.", "A partly filled 5f shell has several states in r²SCAN, and a calculation can end in one that is up to 0.1 eV per atom above the lowest, with another gap and another ranking of the magnetic orders. In our tests, r²SCAN's volumes for metals with moments on uranium, plutonium or americium ran from 6% too small to 15% too large.", "The moments on neptunium are the spins alone, without the orbital moment, which opposes the spin and is usually as large or larger. The real moments on neptunium, and their order, may be quite different, and in many such metals they vanish.", "DFT can miss strong correlation in the 5f bands of neptunium, so the real states at the Fermi level may be quite different.", "r²SCAN+rVV10 can give a metal moments that are too large, or that the real one lacks, and can choose the wrong order."], "caution": "Some of these results are doubtful; see the notes after them.", "values": {"formation_energy_eV_per_atom": -0.755, "energy_above_hull_meV_per_atom": 48, "cohesive_energy_eV_per_atom": 3.62, "band_gap_eV": 0.0, "states_at_fermi_level_per_eV_per_atom": 0.37, "unenhanced_sommerfeld_coefficient_mJ_per_K2_per_mol_of_atoms": 0.88, "density_g_per_cm3": 7.98, "volume_Å3_per_atom": 36.79, "magnetic_order": "antiferromagnetic", "kind_of_order_is_decided_in_this_method": true, "net_moment_μB_per_formula_unit": 0.0, "formation_energy_with_spin_orbit_eV_per_atom": -0.683, "band_gap_with_spin_orbit_eV": 0.0, "states_at_fermi_level_with_spin_orbit_per_eV_per_atom": 0.37, "dimensions_of_bonding": 3, "is_polar": false, "nearest_neighbours_Å": {"Cu–Po": 2.71, "Np–Po": 3.11, "Cs–Po": 3.83}, "neighbours": {"Cs": "8 Po (2 at 3.83, 4 at 3.85 and 2 at 4.13 Å), 2 Cu at 4.32 Å and 2 Cs at 4.44 Å", "Np": "6 Po (2 at 3.11 and 4 at 3.16 Å) [octahedron]", "Cu": "4 Po (2 at 2.71 and 2 at 2.74 Å) [tetrahedron]", "Po1": "2 Cu at 2.74 Å (108° apart), 2 Np at 3.11 Å and 2 Cs at 3.83 Å", "Po2": "1 Cu at 2.71 Å, 2 Np at 3.16 Å and 3 Cs (2 at 3.85 and 1 at 4.13 Å)"}, "shortest_distances_of_other_pairs_Å": {"Np–Cu": 3.75}, "lowest_mixture_of_other_formulas": [{"formula": "CsNpPo2", "space_group": "P6_3/mmc", "share_of_atoms": 0.4, "formation_energy_eV_per_atom": -1.173, "structure_is_by_analogy": true}, {"formula": "NpPo3", "space_group": "Cmcm", "share_of_atoms": 0.267, "formation_energy_eV_per_atom": -0.74, "structure_is_by_analogy": true}, {"formula": "Cs2Po3", "space_group": "Pnma", "share_of_atoms": 0.167, "formation_energy_eV_per_atom": -0.822, "structure_is_by_analogy": true}, {"formula": "Cu", "share_of_atoms": 0.167}], "energy_above_that_mixture_meV_per_atom": 48}, "structure": {"cell": {"a": 4.436, "b": 16.849, "c": 11.814}, "sites": [["Cs", "4c", 0, 0.2577, 0.25], ["Np", "4a", 0, 0, 0], ["Cu", "4c", 0, 0.538, 0.25], ["Po", "4c", 0, 0.9426, 0.25], ["Po", "8f", 0, 0.3727, 0.559]], "relaxed_in": "r²SCAN+rVV10", "before_relaxation": {"source": "a calculated one, made by putting other elements into a structure from the Materials Project or the Crystallography Open Database, with its cell estimated from like compounds, by learned potentials and a fit to DFT's volumes", "space_group": "Cmcm", "cell": {"a": 4.476, "b": 17.762, "c": 11.626}, "sites": [["Cs", "4c", 0, 0.2559, 0.25], ["Np", "4a", 0, 0, 0], ["Cu", "4c", 0, 0.529, 0.25], ["Po", "4c", 0, 0.9395, 0.25], ["Po", "8f", 0, 0.3825, 0.564]]}}, "notes_on_the_results": {"notes": ["Two compounds that might be among its lowest competing phases, Np₅Po₃ (structure by analogy, space group P6_3/mcm, with 16 atoms in its primitive cell) and Np₂Po₃ (structure by analogy, space group I-42d, with 40 atoms in its primitive cell), went uncalculated, so the energy above the hull may be too low.", "The formation energy is relative to bcc Cs, α-Np, fcc Cu and simple cubic Po.", "The relaxed crystal is itself among the listed phases, one built by analogy with a form of CsCuUTe₃.", "Polonium and neptunium have no stable isotopes, so this crystal is radioactive."]}, "run_times": {"relaxation_and_ground_state": ["r²SCAN+rVV10 single point (12 atoms, 24 k-points, spin-polarised): 23 s on one H100 GPU.", "r²SCAN+rVV10 single point, 14 runs (spin-polarised, light settings): from 24 s (12 atoms, 160 k-points) to 17 min (24 atoms, 90 k-points) on 16 vCPUs, summing to 50 min.", "r²SCAN+rVV10 single point (24 atoms, 72 k-points, spin-polarised, light settings): 8.7 min on 32 vCPUs (Intel Xeon).", "r²SCAN+rVV10 relaxation (12 atoms, 120 k-points, spin-polarised, 25 steps): 91 min on 4 vCPUs (Intel Xeon 6975P-C).", "r²SCAN+rVV10 relaxation, 2 runs (spin-polarised): 3.2 min (12 atoms, 240 k-points, 2 steps) and 16 min (24 atoms, 120 k-points, 5 steps) on 16 vCPUs.", "r²SCAN+rVV10 single point with band energies (24 atoms, 120 k-points, bands at 74 k-points, spin-polarised): 10 min on 16 vCPUs (Intel Xeon).", "r²SCAN+rVV10 single point with density of states (24 atoms, 24 k-points, 192-point k-mesh for the density of states, spin-polarised): 83 s on 16 vCPUs (AMD EPYC).", "r²SCAN+rVV10+SOC single point with density of states (24 atoms, 24 k-points, 192-point k-mesh for the density of states): 80 min on 16 vCPUs (Intel Xeon).", "Together these used 54 vCPU-hours and 23 s of an H100."]}}